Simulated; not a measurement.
{"material": "amorphous SiO₂/largely crystalline HfO₂ with an oxide layer of 75% Zr and 25% B", "family": "dipole layers between amorphous silica and largely crystalline hafnia", "design": {"dopant": "B", "codopant": "Zr", "share": 75}, "added_cations_1e14_per_cm2": {"B": 1.81, "Zr": 5.44}, "method": "Learned potentials made this structure. NEP89 quenched the two films, and PET-MAD relaxed them, and then, with every mass set to 25 u, melted the middle of the stack at 5000 K, held it at 3200 K for 4.5 ps, cooled it to 1400 K in 9 ps and then to 100 K, and relaxed it. r²SCAN at 500 eV (PAW, Γ point, dipole correction) then relaxed it for up to 12 steps, towards 0.12 eV/Å. Atoms tagged 0 stayed where the potentials put them, and those tagged 2 moved as one body. The undoped stacks' and crystalline oxides' values were calculated beforehand in the DFT code, with the same PAW files. A threshold shift is the vacuum step of a blank, which is the same stack with a layer of HfO₂, less this stack's.", "check_against_measurements": "This method missed its check: for six elements, differences between mean shifts were 0.32 V off, where 0.25 was allowed and predicting no change gives 0.44. That supports a large change's direction, and not its size. The other quantities are unchecked. No measured shift was compared for B. No measured shift was compared for Zr.", "limits": "There is no silicon channel, gate metal or fixed charge, and the layer was put at the interface by hand. The potentials have no explicit long-range electrostatics. PET-MAD's energies favour large dipoles more than r²SCAN's do, so it probably exaggerates differences between layers. The slab's free faces can set its gap. The melt's height is fixed by an assumed volume for each oxide, which the added thickness mostly repeats.", "note": "This is one small glass. Its step scatters from glass to glass by 0.6 to 1.2 V, depending on the layer, so only the mean of many is a prediction. A state's shares are as the DFT code divides it among the atoms, and another division would give other shares.", "zero_of_the_shifts": "The blank only adds HfO₂ to HfO₂, which should shift nothing, yet its vacuum step lies 0.26 ± 0.05 V from that of the stack with no layer, for an unknown cause. So the zero of these shifts is unsure by about that much, and those from the blank were mostly more negative than the measured ones. This layer's mean shift is negative from the blank and positive from the stack with no layer, so the calculation doesn't show which way it moves a threshold.", "threshold_shift_of_all_cells_V": {"mean": -0.106, "standard_error": 0.074, "cells": 128, "mean_from_the_stack_with_no_layer": 0.158}, "r2SCAN": {"vacuum_step_hafnia_less_silica_eV": -1.732, "slab_gap_eV": 4.247, "highest_filled_state_shares": {"Si": 0.01, "O": 0.95, "Hf": 0.01, "Zr": 0.02, "B": 0.01}, "lowest_empty_state_shares": {"Si": 0.0, "O": 0.4, "Hf": 0.34, "Zr": 0.26, "B": 0.0}, "threshold_shift_V": -0.101, "largest_force_left_eV_per_angstrom": 0.075, "dopants": {"B": {"effective_coordination_number": 2.98, "oxygen_bond_angstrom": 1.373, "share_of_its_oxygens_on_Si": 0.33, "share_of_its_oxygens_on_Hf": 0.33}, "Zr": {"effective_coordination_number": 5.17, "oxygen_bond_angstrom": 2.072, "share_of_its_oxygens_on_Si": 0.24, "share_of_its_oxygens_on_Hf": 0.64}}, "Si_O_Si_bridges": 43, "oxygens_on_one_Si": 10, "O_O_bonds": 0}, "structure_from_the_learned_potentials": {"cell_angstrom": [10.5, 10.5, 29.0], "elements": "Si O O O O Si O Si O O O O O O O O Si O O O O Si Si O Si Si Si Si O O O O O O O O O Si O O O Si Si O O O Si O Si Si Si Si O O Si O O O O O O O Si Si O O Si Si O Si O O Hf O O O Hf O O Hf O Hf Hf Hf O O O Hf Hf Hf O O O O O O O O O O O Hf O Hf Hf O O O Hf Hf O Hf O Hf O O O O O Hf Hf O O O O O Hf O O O O Hf Hf O Hf O O O O O O O Hf Hf O Zr O O O O O O Zr O Zr B O O Zr O Zr O O O B Zr O", "tags": "11111001100110100000000001110111011111111100100110011011011010110000000121211111112121121212121212212222112111111121222221222111221221112222122211111111111111111111111", "positions_angstrom": [[2.795, 0.228, 11.142], [5.623, 3.945, 15.396], [7.747, 10.005, 12.498], [9.981, 6.358, 16.077], [4.029, 10.046, 10.385], [8.188, 0.898, 6.722], [1.486, 5.811, 5.073], [4.951, 2.485, 11.738], [7.313, 4.898, 11.602], [5.612, 6.841, 7.07], [10.018, 4.666, 8.333], [8.059, 3.359, 9.582], [8.742, 5.887, 13.662], [2.063, 1.444, 7.693], [8.811, 9.127, 10.188], [3.98, 1.221, 5.745], [5.26, 0.381, 6.315], [0.76, 6.857, 7.389], [5.217, 0.581, 7.916], [10.128, 4.132, 5.826], [8.543, 2.496, 7.049], [6.962, 6.324, 7.868], [1.515, 7.2, 5.983], [6.756, 0.891, 5.91], [4.861, 9.972, 9.024], [0.792, 9.386, 13.244], [9.392, 2.56, 10.143], [7.756, 1.127, 12.425], [9.312, 0.175, 5.748], [2.2, 4.061, 11.89], [6.185, 6.02, 13.682], [0.48, 5.979, 12.008], [3.102, 7.544, 6.196], [10.104, 8.822, 12.31], [5.514, 3.321, 10.446], [2.14, 9.868, 12.392], [6.286, 9.469, 9.618], [2.934, 3.742, 13.289], [1.604, 0.263, 10.034], [10.238, 1.679, 9.046], [6.485, 5.473, 9.173], [5.856, 5.542, 15.198], [1.259, 4.335, 5.787], [4.125, 8.691, 8.331], [1.514, 5.478, 9.707], [7.865, 5.227, 7.003], [2.407, 1.551, 6.063], [7.712, 7.49, 11.942], [7.481, 6.073, 12.707], [0.943, 5.465, 8.21], [9.067, 4.085, 7.082], [7.735, 9.166, 9.003], [8.407, 1.706, 13.771], [0.387, 9.993, 7.612], [8.583, 8.839, 11.756], [6.595, 0.917, 15.631], [1.448, 0.438, 5.367], [8.738, 1.533, 11.204], [2.206, 6.111, 16.309], [7.754, 7.709, 8.301], [10.381, 3.618, 10.853], [8.077, 10.421, 8.067], [6.837, 4.26, 10.194], [0.992, 4.777, 11.093], [0.643, 8.482, 5.43], [5.111, 9.277, 5.991], [0.287, 9.986, 5.989], [4.492, 8.036, 6.874], [2.027, 2.975, 5.329], [0.948, 0.635, 8.614], [1.867, 4.512, 7.29], [8.883, 4.564, 18.266], [8.498, 9.699, 22.388], [8.828, 6.227, 20.228], [4.617, 9.692, 23.874], [0.884, 1.009, 18.286], [10.016, 0.926, 19.765], [3.408, 4.44, 18.393], [3.394, 0.863, 18.444], [2.377, 6.229, 18.327], [2.864, 2.502, 16.569], [4.794, 8.14, 19.811], [0.663, 0.937, 23.485], [2.147, 9.746, 18.486], [7.383, 0.95, 22.105], [0.859, 4.202, 17.95], [6.472, 7.569, 18.909], [5.914, 0.945, 23.499], [8.683, 1.182, 15.613], [3.255, 6.183, 22.394], [3.535, 9.711, 20.305], [1.808, 9.685, 23.913], [3.883, 6.227, 20.181], [4.617, 6.186, 23.876], [0.952, 6.126, 19.846], [1.809, 6.182, 23.913], [0.386, 0.142, 14.164], [7.062, 6.198, 23.927], [1.812, 2.684, 23.912], [5.66, 2.051, 17.899], [4.667, 4.442, 21.911], [0.665, 7.935, 23.49], [4.663, 0.94, 21.913], [0.664, 4.435, 23.488], [2.196, 2.628, 18.565], [6.373, 4.744, 18.708], [4.62, 2.694, 23.868], [6.087, 2.662, 20.197], [7.467, 2.895, 18.576], [10.123, 7.893, 19.805], [8.232, 2.95, 16.548], [4.876, 1.046, 19.786], [4.427, 6.212, 15.611], [10.222, 4.466, 19.823], [9.91, 0.949, 21.901], [3.439, 8.005, 18.335], [9.914, 7.944, 21.906], [4.667, 7.934, 21.916], [9.867, 9.698, 23.859], [5.914, 4.445, 23.501], [8.5, 6.198, 22.394], [8.374, 0.946, 18.361], [7.385, 7.946, 22.108], [7.063, 2.696, 23.921], [7.06, 9.696, 23.918], [8.762, 9.592, 20.171], [4.796, 4.32, 19.845], [6.021, 9.938, 19.565], [2.136, 0.935, 22.097], [9.868, 6.193, 23.867], [8.769, 2.748, 20.193], [8.498, 2.699, 22.39], [3.253, 9.686, 22.395], [0.758, 9.657, 19.972], [7.648, 6.215, 18.068], [8.911, 7.912, 18.082], [9.912, 4.447, 21.905], [2.141, 7.934, 22.104], [7.385, 4.452, 22.11], [2.137, 4.434, 22.099], [0.769, 2.727, 20.085], [9.871, 2.695, 23.861], [5.916, 7.942, 23.503], [3.253, 2.686, 22.39], [0.884, 8.103, 14.329], [0.008, 8.359, 16.312], [0.927, 7.91, 18.102], [4.395, 0.289, 15.658], [1.614, 9.778, 16.474], [2.469, 2.373, 14.01], [6.984, 6.066, 16.245], [0.257, 4.234, 14.603], [4.856, 2.278, 16.101], [0.035, 2.056, 16.017], [0.156, 6.058, 13.953], [3.152, 5.79, 15.389], [9.018, 9.754, 16.309], [4.511, 3.528, 12.902], [10.012, 4.126, 16.386], [2.785, 5.111, 14.22], [1.69, 1.154, 15.426], [6.116, 9.41, 16.78], [6.202, 1.582, 12.236], [3.552, 1.635, 11.504], [5.684, 10.411, 15.981], [7.55, 9.51, 18.214], [3.49, 2.699, 20.247]]}, "structure_after_r2SCAN": {"cell_angstrom": [10.5, 10.5, 29.0], "elements": "Si O O O O Si O Si O O O O O O O O Si O O O O Si Si O Si Si Si Si O O O O O O O O O Si O O O Si Si O O O Si O Si Si Si Si O O Si O O O O O O O Si Si O O Si Si O Si O O Hf O O O Hf O O Hf O Hf Hf Hf O O O Hf Hf Hf O O O O O O O O O O O Hf O Hf Hf O O O Hf Hf O Hf O Hf O O O O O Hf Hf O O O O O Hf O O O O Hf Hf O Hf O O O O O O O Hf Hf O Zr O O O O O O Zr O Zr B O O Zr O Zr O O O B Zr O", "tags": "11111001100110100000000001110111011111111100100110011011011010110000000121211111112121121212121212212222112111111121222221222111221221112222122211111111111111111111111", "positions_angstrom": [[2.845, 0.369, 11.122], [6.104, 4.19, 15.371], [7.777, 10.119, 12.528], [10.138, 6.679, 16.141], [4.045, 10.117, 10.386], [8.188, 0.898, 6.722], [1.486, 5.811, 5.073], [5.039, 2.578, 11.72], [7.279, 5.046, 11.633], [5.612, 6.841, 7.07], [10.018, 4.666, 8.333], [8.175, 3.472, 9.679], [8.695, 5.756, 13.772], [2.063, 1.444, 7.693], [8.822, 9.167, 10.202], [3.98, 1.221, 5.745], [5.26, 0.381, 6.315], [0.76, 6.857, 7.389], [5.217, 0.581, 7.916], [10.128, 4.132, 5.826], [8.543, 2.496, 7.049], [6.962, 6.324, 7.868], [1.515, 7.2, 5.983], [6.756, 0.891, 5.91], [4.861, 9.972, 9.024], [0.878, 9.692, 13.31], [9.5, 2.622, 10.174], [7.842, 1.241, 12.444], [9.312, 0.175, 5.748], [2.331, 4.412, 11.982], [6.216, 6.333, 13.722], [0.363, 6.095, 11.96], [3.102, 7.544, 6.196], [10.183, 9.139, 12.371], [5.612, 3.363, 10.413], [2.217, 10.117, 12.448], [6.283, 9.447, 9.616], [3.126, 3.983, 13.318], [1.63, 0.312, 10.04], [10.262, 1.71, 9.042], [6.511, 5.503, 9.182], [6.132, 5.809, 15.264], [1.259, 4.335, 5.787], [4.125, 8.691, 8.331], [1.524, 5.538, 9.705], [7.865, 5.227, 7.003], [2.407, 1.551, 6.063], [7.974, 7.575, 12.093], [7.516, 6.17, 12.766], [0.943, 5.465, 8.21], [9.067, 4.085, 7.082], [7.741, 9.166, 9.007], [8.554, 1.853, 13.747], [0.387, 9.993, 7.612], [8.669, 8.996, 11.792], [7.251, 1.164, 15.949], [1.448, 0.438, 5.367], [8.831, 1.581, 11.213], [2.454, 6.392, 16.331], [7.754, 7.709, 8.301], [10.565, 3.61, 10.897], [8.077, 10.421, 8.067], [6.906, 4.338, 10.227], [1.044, 4.896, 11.132], [0.643, 8.482, 5.43], [5.111, 9.277, 5.991], [0.287, 9.986, 5.989], [4.492, 8.036, 6.874], [2.027, 2.975, 5.329], [0.948, 0.635, 8.614], [1.867, 4.512, 7.29], [9.521, 4.951, 18.26], [9.275, 10.073, 22.387], [9.624, 6.576, 20.268], [5.394, 10.066, 23.873], [1.557, 1.36, 18.194], [10.738, 1.294, 19.75], [4.044, 4.782, 18.373], [4.076, 1.204, 18.426], [3.072, 6.605, 18.291], [3.449, 2.729, 16.486], [5.526, 8.498, 19.782], [1.441, 1.312, 23.484], [2.829, 10.084, 18.441], [8.16, 1.324, 22.104], [1.454, 4.424, 17.946], [7.222, 7.912, 18.914], [6.692, 1.319, 23.498], [9.262, 1.473, 15.521], [4.032, 6.557, 22.393], [4.261, 10.071, 20.294], [2.586, 10.059, 23.912], [4.64, 6.587, 20.16], [5.395, 6.561, 23.875], [1.713, 6.439, 19.806], [2.587, 6.557, 23.912], [0.543, 0.438, 14.29], [7.84, 6.573, 23.926], [2.59, 3.058, 23.911], [6.244, 2.526, 17.987], [5.445, 4.817, 21.91], [1.443, 8.31, 23.488], [5.441, 1.314, 21.912], [1.442, 4.81, 23.487], [2.876, 2.973, 18.563], [7.071, 5.136, 18.687], [5.398, 3.069, 23.867], [6.818, 3.034, 20.238], [8.15, 3.269, 18.606], [10.816, 8.239, 19.816], [8.822, 3.282, 16.541], [5.569, 1.417, 19.796], [4.709, 6.347, 15.875], [10.913, 4.819, 19.808], [10.688, 1.324, 21.9], [4.128, 8.368, 18.317], [10.692, 8.318, 21.905], [5.445, 8.309, 21.915], [10.645, 10.073, 23.858], [6.691, 4.819, 23.5], [9.278, 6.573, 22.393], [9.051, 1.329, 18.455], [8.163, 8.321, 22.107], [7.841, 3.07, 23.92], [7.837, 10.07, 23.917], [9.498, 9.939, 20.183], [5.502, 4.68, 19.807], [6.718, 10.314, 19.564], [2.914, 1.309, 22.096], [10.646, 6.567, 23.866], [9.508, 3.158, 20.194], [9.276, 3.074, 22.389], [4.031, 10.06, 22.394], [1.486, 10.034, 19.937], [8.287, 6.583, 17.847], [9.591, 8.273, 18.11], [10.689, 4.821, 21.904], [2.918, 8.308, 22.103], [8.162, 4.826, 22.109], [2.914, 4.809, 22.098], [1.505, 3.046, 20.097], [10.648, 3.069, 23.86], [6.694, 8.317, 23.502], [4.03, 3.061, 22.389], [1.007, 8.359, 14.32], [0.515, 8.634, 16.395], [1.584, 8.238, 18.115], [5.076, 0.512, 15.68], [2.162, 10.031, 16.425], [2.598, 2.59, 13.944], [7.284, 6.44, 16.207], [0.647, 4.724, 14.551], [5.475, 2.51, 16.164], [0.555, 2.432, 15.977], [0.032, 6.394, 13.881], [3.446, 5.972, 15.481], [9.575, 10.103, 16.408], [4.662, 3.657, 12.861], [10.576, 4.447, 16.416], [3.236, 5.243, 14.347], [2.156, 1.44, 15.485], [6.721, 9.564, 16.856], [6.288, 1.693, 12.268], [3.628, 1.771, 11.443], [6.322, 10.61, 16.106], [8.235, 9.879, 18.228], [4.208, 3.058, 20.241]]}, "run_times": ["melt and quench of 2 cells with the learned potential PET-MAD, 64 runs (167 atoms): 2,121 to 6,222 s each on 4 vCPUs (AMD EPYC, Intel Xeon).", "r²SCAN relaxation, 128 runs (167 atoms): 126 to 1,137 s each on 16 vCPUs (AMD EPYC, Intel Xeon).", "HSE06 single point, 4 runs (167 atoms): 639 to 1,405 s each on 16 vCPUs (AMD EPYC, Intel Xeon)."]}